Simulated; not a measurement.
{"reaction": "Ga(OH) → Ga + OH", "what": "Loss of OH from hydroxogallium as a radical, in the gas", "ligands": {"OH": "hydroxo"}, "about": "Each species is calculated as one uncharged molecule in vacuum, in its lowest form found, whatever its form in a real solid, liquid or vapour. Molecules are chosen to fill series, and some have never been made.", "series": ["Loss of OH from M(OH) as a radical, in the gas", "Loss of X from GaX as a radical, in the gas", "Loss of OH from Ga(OH)ₙ as a radical, in the gas"], "method": {"program": "The DFT code, in Gaussian basis sets, with all electrons and scalar relativity (X2C).", "structures": "Shapes, conformers and spins were searched with the learned potential OrbMol-v2. The lowest few of each spin were then relaxed in PBE0-D3(BJ), which also gave the harmonic vibrations. That used x2c-TZVPPall on C and H, and the energies' basis on other atoms.", "energies": "Single points on those structures, each with a search for lower electronic states, in x2c-TZVPPall (quadruple zeta from K on) with added diffuse functions, and with no counterpoise correction. Open shells are unrestricted, and so is a singlet where that lowers it. Each species has the spin that is lowest in ωB97M-V, which is the main method. ωB97M(2) is a double hybrid.", "CCSD(T)": "On restricted Hartree–Fock orbitals, in x2c-TZVPPall, plus MP2's change on going to x2c-QZVPPall with added diffuse functions. Hf to Hg instead have cc-pwCVTZ-PP and cc-pwCVQZ-PP, with core potentials. The valence is correlated, with any shells just under it, and the rest is frozen. It isn't extrapolated to a complete basis.", "thermal_terms": "An ideal gas at 1 bar, of rigid rotors with PBE0-D3(BJ)'s unscaled harmonic vibrations. The entropy of modes under about 100 cm⁻¹ is damped by Grimme's formula. Only one conformer counts, so entropies and free energies of floppy molecules are rough. All the methods share these terms, and the spin–orbit shift.", "charges_and_bond_orders": "Intrinsic charges and spin populations come from the DFT code's own form of intrinsic atomic orbitals, and bond orders are Wiberg–Mayer indices in similar orbitals.", "spin_orbit_coupling": "Only degenerate radicals' first-order lowering is counted, from their PBE0 orbitals, or for a free atom from the DFT code's built-in PBE atom."}, "check_against_measurements": "This reaction counts as unchecked, as the check had too few cases like it. On 36 measured main-group bond enthalpies (nearly all to H, halogens or alkyls, and none of them to Ga or In), ωB97M-V is off by a mean of 10 kJ/mol (3.1%), and passes the marks that were set beforehand.", "check_of_the_search": "Of 139 random reactions that were searched again, with 2.5 times the effort and other random starts, 0 of 263 species and 2 of 32 saddles came out over 4 kJ/mol lower. The largest fall in a barrier was 41 kJ/mol (13%). The reaction enthalpies moved by a mean of 0.1 kJ/mol (0.04%). That leaves out 1 whose repeat hadn't ended.", "products_less_reactants": {"enthalpy_at_298_K_kJ_per_mol": {"ωB97M-V": 453.2, "PBE0-D3(BJ)": 442.1, "r²SCAN-D4": 450.2, "ωB97M(2)": 460.8, "CCSD(T)": 454.5}, "agreement": "The 5 values agree on its sign. They span 19 kJ/mol, or 4% of ωB97M-V's.", "its_parts_kJ_per_mol": {"ωB97M-V electronic energy": 463.8, "spin–orbit shift": -8.0, "PBE0-D3(BJ) zero-point energy": -7.5, "heating to 298 K": 4.8}, "PBE0-D3(BJ)_entropy_at_298_K_J_per_mol_K": 105, "ωB97M-V_Gibbs_energy_at_1_bar_kJ_per_mol": {"298 K": 422, "500 K": 400, "700 K": 378}, "D3(BJ)_dispersion's_part_of_PBE0's_value_kJ_per_mol": 2.2}, "the_broken_bond_in_PBE0-D3(BJ)": {"ligand": "OH", "distances_Å": {"Ga–O": 1.805}, "bond_order": 0.97, "relaxed_force_constant_N_per_m": 294, "ligand's_intrinsic_charge_e": -0.48, "ligand's_Bader_charge_e": -0.7, "electronic_energy_to_part_the_unrelaxed_fragments_kJ_per_mol": 452, "their_relaxation_afterwards_kJ_per_mol": {"the rest": 0, "the ligand": 0}}, "ceilings_on_the_rate": {"method": "A rough ceiling, as no path was searched: the equilibrium constant, times the rate at which the two products would rejoin if every collision of hard spheres 5 Å across did so, and at most kT/h. A barrier to rejoining, a change of spin or the need to line up makes the real rate lower, perhaps by powers of ten. It's the forward rate alone, in the high-pressure limit, so a small molecule at a reactor's pressure can be far slower, and a surface far faster. The rates aren't checked against measurements, and an error of 10 kJ/mol changes one 8-fold at 300 °C. The methods share their entropies, whose error can be tenfold too, and isn't in the spread.", "200 °C": {"log10_of_the_rate_per_s": {"ωB97M-V": -34.5, "PBE0-D3(BJ)": -33.3, "r²SCAN-D4": -34.1, "ωB97M(2)": -35.3, "CCSD(T)": -34.6}, "spread_across_methods_in_powers_of_ten": 2.1, "in_ωB97M-V": {"set_by": "the products' parting", "ΔH_kJ_per_mol": 455, "log10_of_the_prefactor_of_exp(−ΔH/RT)_per_s": 15.8}}, "300 °C": {"log10_of_the_rate_per_s": {"ωB97M-V": -25.7, "PBE0-D3(BJ)": -24.7, "r²SCAN-D4": -25.5, "ωB97M(2)": -26.4, "CCSD(T)": -25.9}, "spread_across_methods_in_powers_of_ten": 1.7, "in_ωB97M-V": {"set_by": "the products' parting", "ΔH_kJ_per_mol": 456, "log10_of_the_prefactor_of_exp(−ΔH/RT)_per_s": 15.8}}, "400 °C": {"log10_of_the_rate_per_s": {"ωB97M-V": -19.6, "PBE0-D3(BJ)": -18.7, "r²SCAN-D4": -19.4, "ωB97M(2)": -20.2, "CCSD(T)": -19.7}, "spread_across_methods_in_powers_of_ten": 1.4, "in_ωB97M-V": {"set_by": "the products' parting", "ΔH_kJ_per_mol": 457, "log10_of_the_prefactor_of_exp(−ΔH/RT)_per_s": 15.9}}}, "species": [{"species": "Ga(OH)", "name": "hydroxogallium", "formula": "HGaO", "spin": "singlet", "spins_tried": ["singlet", "triplet"], "starts_relaxed": {"by the learned potential": 14, "by DFT, until clearly higher": 6}, "in_PBE0-D3(BJ)": {"bonds_to_the_centre": [{"ligand": "OH", "count": 1, "distances_Å": {"Ga–O": 1.805}, "bond_order": 0.97, "relaxed_force_constant_N_per_m": 294, "ligand's_intrinsic_charge_e": -0.48}], "centre's_charge_e": {"intrinsic": 0.48, "Bader": 0.7}, "dipole_moment_D": 1.39, "highest_filled_level_eV": -7.16, "orbital_gap_eV": 5.98, "zero_point_energy_kJ_per_mol": 30.0, "entropy_at_298_K_J_per_mol_K": 247, "strongest_harmonic_infrared_bands_[cm⁻¹,km/mol]": [[463, 93], [633, 120], [3922, 51]], "atoms_Å": "Ga 0.000 0.000 0.000; O -0.190 -1.618 -0.779; H 0.450 -2.329 -0.811"}}, {"species": "Ga", "name": "gallium atom", "formula": "Ga", "spin": "doublet", "⟨S²⟩_in_ωB97M-V": 0.753, "spins_tried": ["doublet", "quartet"], "in_PBE0-D3(BJ)": {"centre's_intrinsic_spin_population": 1.0, "dipole_moment_D": 0.0, "highest_filled_level_eV": -3.76, "orbital_gap_eV": 1.87, "zero_point_energy_kJ_per_mol": 0.0, "entropy_at_298_K_J_per_mol_K": 169, "atoms_Å": "Ga 0.000 0.000 0.000"}}, {"species": "OH", "name": "hydroxyl radical", "formula": "HO", "smiles": "[OH]", "spin": "doublet", "⟨S²⟩_in_ωB97M-V": 0.753}], "run_times": ["search over shapes, conformers and spins, with the learned potential OrbMol-v2, 2 runs (2 to 3 atoms): 12 to 14 s each on 4 vCPUs (AMD EPYC, Intel Xeon).", "PBE0-D3(BJ) relaxations and vibrations, in the DFT code, 3 runs (1 to 3 atoms): 5 to 70 s each on 4 vCPUs (AMD EPYC).", "single points in four functionals, with PBE0's charges and bond orders, in the DFT code, 3 runs (1 to 3 atoms): 8 to 30 s each on 4 vCPUs (AMD EPYC).", "CCSD(T) in a triple-zeta basis, and MP2 in a quadruple-zeta one, in the DFT code, 3 runs (1 to 3 atoms): 3 to 7 s each on 4 vCPUs (AMD EPYC).", "PBE0-D3(BJ) single points of the two unrelaxed fragments, in the DFT code (1 atoms): 9 s on 4 vCPUs (AMD EPYC)."]}